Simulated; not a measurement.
{"series": "Core levels after a step on α-cristobalite SiO₂(101) with 4.9 single silanols per nm²: first MEt₃ binds at O–H and loses Et as C₂H₆; and in this step NH₃ replaces the grafted group's Et with NH₂, releasing C₂H₆", "what_changes": "the central atom M", "about": "These values are gathered from the members' own records, and the series may have further members that aren't given here. A pair of members is compared in the methods that have both. The methods disagree on it if two put it in opposite orders, each by more than any stated margin, and it's otherwise too close to tell if one is within that margin. Signs are counted likewise. A percentage is null where the mean size is within the margin. Agreement between methods doesn't show that they're right.", "quantities": [{"quantity": "N 1s binding energy from the clean face's vacuum level, in eV", "methods_and_checks": ["Plane-wave PAW DFT in VASP 6.6.1, as the difference of total energies with and without a core hole, corrected on a surface for the hole's periodic images. Each functional takes the same structure, which r²SCAN+rVV10 in our DFT code relaxed, mostly from a learned potential's proposal. Each element's binding energies are tied to one measured line, so the functionals' agreement on their size shows little, and it's their changes between members that test them. The runs have a frozen core, and on our test molecules r²SCAN's 2p shifts of Al, Si, P and S were on average 6 to 7% larger than all-electron PySCF's, by up to 0.6 eV, and some metals' were off by as large a share or more. A small shift whose initial- and final-state parts nearly cancel can be off by a larger one. A member with unlike atoms of an element gives the sort that its note names. Unless the quantity names an element, that atom can be of another element from one member to the next, as the one that binds comes first. Outside metals each face has its own zero, its vacuum level, so a change of binding energy between faces includes that of their potentials, and spectra wouldn't show it as it stands. Members can differ in their site and coverage, and their own records have the known errors."], "members": [{"member": "Al", "note": "1s of N in C2H7AlN, bonded to 2 H and Al; its sort is unchecked against measurements", "r²SCAN": 403.89, "HSE06": 403.9, "PBEsol": 403.93}, {"member": "Ga", "note": "1s of N in C2H7GaN, bonded to 2 H and Ga; its sort is unchecked against measurements", "r²SCAN": 404.37, "HSE06": 404.39, "PBEsol": 404.42}], "agreement": {"margin": 0.1, "all methods": {"on_each_member's_sign": {"agree": 2, "disagree": 0}, "on_each_pair's_order": {"agree": 1, "disagree": 0}}, "HSE06 against r²SCAN": {"on_each_member's_sign": {"agree": 2, "disagree": 0}, "on_each_pair's_order": {"agree": 1, "disagree": 0}, "mean_difference": 0.015, "mean_absolute_difference_as_percent_of_the_mean_size": 0.0, "mean_absolute_difference_in_changes_between_members_as_percent_of_their_mean_size": 2.1}, "PBEsol against r²SCAN": {"on_each_member's_sign": {"agree": 2, "disagree": 0}, "on_each_pair's_order": {"agree": 1, "disagree": 0}, "mean_difference": 0.045, "mean_absolute_difference_as_percent_of_the_mean_size": 0.0, "mean_absolute_difference_in_changes_between_members_as_percent_of_their_mean_size": 2.1}}}, {"quantity": "C 1s binding energy from the clean face's vacuum level, in eV", "methods_and_checks": ["Plane-wave PAW DFT in VASP 6.6.1, as the difference of total energies with and without a core hole, corrected on a surface for the hole's periodic images. Each functional takes the same structure, which r²SCAN+rVV10 in our DFT code relaxed, mostly from a learned potential's proposal. Each element's binding energies are tied to one measured line, so the functionals' agreement on their size shows little, and it's their changes between members that test them. The runs have a frozen core, and on our test molecules r²SCAN's 2p shifts of Al, Si, P and S were on average 6 to 7% larger than all-electron PySCF's, by up to 0.6 eV, and some metals' were off by as large a share or more. A small shift whose initial- and final-state parts nearly cancel can be off by a larger one. A member with unlike atoms of an element gives the sort that its note names. Unless the quantity names an element, that atom can be of another element from one member to the next, as the one that binds comes first. Outside metals each face has its own zero, its vacuum level, so a change of binding energy between faces includes that of their potentials, and spectra wouldn't show it as it stands. Members can differ in their site and coverage, and their own records have the known errors."], "members": [{"member": "Al", "note": "1s of C in C2H7AlN, bonded to 2 H, C and Al; its sort is unchecked against measurements", "r²SCAN": 288.98, "HSE06": 289.04, "PBEsol": 289.11}, {"member": "Ga", "note": "1s of C in C2H7GaN, bonded to 2 H, C and Ga; its sort is unchecked against measurements", "r²SCAN": 289.95, "HSE06": 289.98, "PBEsol": 290.05}], "agreement": {"margin": 0.1, "all methods": {"on_each_member's_sign": {"agree": 2, "disagree": 0}, "on_each_pair's_order": {"agree": 1, "disagree": 0}}, "HSE06 against r²SCAN": {"on_each_member's_sign": {"agree": 2, "disagree": 0}, "on_each_pair's_order": {"agree": 1, "disagree": 0}, "mean_difference": 0.045, "mean_absolute_difference_as_percent_of_the_mean_size": 0.0, "mean_absolute_difference_in_changes_between_members_as_percent_of_their_mean_size": 3.1}, "PBEsol against r²SCAN": {"on_each_member's_sign": {"agree": 2, "disagree": 0}, "on_each_pair's_order": {"agree": 1, "disagree": 0}, "mean_difference": 0.115, "mean_absolute_difference_as_percent_of_the_mean_size": 0.0, "mean_absolute_difference_in_changes_between_members_as_percent_of_their_mean_size": 3.1}}}, {"quantity": "shift from the substrate's own line, of a surface atom that the species has changed, in eV", "methods_and_checks": ["Plane-wave PAW DFT in VASP 6.6.1, as the difference of total energies with and without a core hole, corrected on a surface for the hole's periodic images. Each functional takes the same structure, which r²SCAN+rVV10 in our DFT code relaxed, mostly from a learned potential's proposal. Each element's binding energies are tied to one measured line, so the functionals' agreement on their size shows little, and it's their changes between members that test them. The runs have a frozen core, and on our test molecules r²SCAN's 2p shifts of Al, Si, P and S were on average 6 to 7% larger than all-electron PySCF's, by up to 0.6 eV, and some metals' were off by as large a share or more. A small shift whose initial- and final-state parts nearly cancel can be off by a larger one. A member with unlike atoms of an element gives the sort that its note names. Unless the quantity names an element, that atom can be of another element from one member to the next, as the one that binds comes first. Outside metals each face has its own zero, its vacuum level, so a change of binding energy between faces includes that of their potentials, and spectra wouldn't show it as it stands. Members can differ in their site and coverage, and their own records have the known errors."], "members": [{"member": "Al", "note": "1s of surface O bonded to Si, and to Al of the species; its sort is unchecked against measurements", "r²SCAN": -1.31, "HSE06": -1.34, "PBEsol": -1.26}, {"member": "Ga", "note": "1s of surface O bonded to Si, and to Ga of the species; its sort is unchecked against measurements", "r²SCAN": -1.12, "HSE06": -1.13, "PBEsol": -1.04}], "agreement": {"margin": 0.1, "all methods": {"on_each_member's_sign": {"agree": 2, "disagree": 0}, "on_each_pair's_order": {"agree": 1, "disagree": 0}}, "HSE06 against r²SCAN": {"on_each_member's_sign": {"agree": 2, "disagree": 0}, "on_each_pair's_order": {"agree": 1, "disagree": 0}, "mean_difference": -0.02, "mean_absolute_difference_as_percent_of_the_mean_size": 1.6, "mean_absolute_difference_in_changes_between_members_as_percent_of_their_mean_size": 10.5}, "PBEsol against r²SCAN": {"on_each_member's_sign": {"agree": 2, "disagree": 0}, "on_each_pair's_order": {"agree": 1, "disagree": 0}, "mean_difference": 0.065, "mean_absolute_difference_as_percent_of_the_mean_size": 5.3, "mean_absolute_difference_in_changes_between_members_as_percent_of_their_mean_size": 15.8}}}]}